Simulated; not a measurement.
{"material": "amorphous SiO₂/largely crystalline HfO₂ with an oxide layer of 75% Sm and 25% Rb", "family": "dipole layers between amorphous silica and largely crystalline hafnia", "design": {"dopant": "Rb", "codopant": "Sm", "share": 75}, "added_cations_1e14_per_cm2": {"Rb": 1.81, "Sm": 5.44}, "method": "Learned potentials made this structure. NEP89 quenched the two films, and PET-MAD relaxed them, and then, with every mass set to 25 u, melted the middle of the stack at 5000 K, held it at 3200 K for 4.5 ps, cooled it to 1400 K in 9 ps and then to 100 K, and relaxed it. r²SCAN in our DFT code at 500 eV (PAW, Γ point, dipole correction) then relaxed it for up to 12 steps, towards 0.12 eV/Å. Atoms tagged 0 stayed where the potentials put them, and those tagged 2 moved as one body. The undoped stacks' and crystalline oxides' values were calculated beforehand in our DFT code, with the same PAW files. A threshold shift is the vacuum step of a blank, which is the same stack with a layer of HfO₂, less this stack's. The learned potential is poor for open 4f shells, so it melted Y in place of Sm, and only the DFT relaxation tells the two apart. There Sm is trivalent, with its 4f electrons held in the core, so their levels are left out of the gap.", "check_against_measurements": "This method missed its check: for six elements, differences between mean shifts were 0.32 V off, where 0.25 was allowed and predicting no change gives 0.44. That supports a large change's direction, and not its size. The other quantities are unchecked. No measured shift was compared for Rb. No measured shift was compared for Sm.", "limits": "There is no silicon channel, gate metal or fixed charge, and the layer was put at the interface by hand. The potentials have no explicit long-range electrostatics. PET-MAD's energies favour large dipoles more than r²SCAN's do, so it probably exaggerates differences between layers. The slab's free faces can set its gap. The melt's height is fixed by an assumed volume for each oxide, which the added thickness mostly repeats.", "note": "This is one small glass. Its step scatters from glass to glass by 0.6 to 1.2 V, depending on the layer, so only the mean of many is a prediction. A state's shares are as our DFT code divides it among the atoms, and another division would give other shares.", "caution": "Some of these results are doubtful; see the notes after them.", "zero_of_the_shifts": "The blank only adds HfO₂ to HfO₂, which should shift nothing, yet its vacuum step lies 0.26 ± 0.05 V from that of the stack with no layer, for an unknown cause. So the zero of these shifts is unsure by about that much, and those from the blank were mostly more negative than the measured ones.", "threshold_shift_of_all_cells_V": {"mean": -0.799, "standard_error": 0.088, "cells": 126, "mean_from_the_stack_with_no_layer": -0.53}, "r2SCAN": {"vacuum_step_hafnia_less_silica_eV": 0.358, "slab_gap_eV": 3.511, "highest_filled_state_shares": {"O": 0.95, "Si": 0.0, "Hf": 0.04, "Sm": 0.0, "Rb": 0.0}, "lowest_empty_state_shares": {"O": 0.58, "Si": 0.05, "Hf": 0.04, "Sm": 0.31, "Rb": 0.03}, "threshold_shift_V": -2.048, "largest_force_left_eV_per_angstrom": 0.768, "dopants": {"Rb": {"effective_coordination_number": 5.95, "oxygen_bond_angstrom": 2.931, "share_of_its_oxygens_on_Si": 1.0, "share_of_its_oxygens_on_Hf": 0.08}, "Sm": {"effective_coordination_number": 5.5, "oxygen_bond_angstrom": 2.324, "share_of_its_oxygens_on_Si": 0.37, "share_of_its_oxygens_on_Hf": 0.7}}, "Si_O_Si_bridges": 42, "oxygens_on_one_Si": 12, "O_O_bonds": 0}, "structure_from_the_learned_potentials": {"cell_angstrom": [10.5, 10.5, 29.0], "elements": "O O O O O O O O O Si O O Si Si O Si Si Si O O O O O O O Si O O O O O Si O O O O O O O O O O Si Si Si O Si O O O Si O O O Si Si O O Si Si Si O Si O Si Si O O Si O Si Si O Hf O O O O O O O Hf Hf O O O Hf Hf O Hf O O O Hf Hf O Hf O O O Hf O O O O O O Hf O O O O Hf O O Hf O Hf Hf O O O O Hf O Hf O O O O O Hf O Hf Hf O Hf Hf O Hf O Hf O O O O O Sm O O O O O Sm Sm O Sm Rb O Sm Rb Sm", "tags": "100100010010101110101101110110001101111000110010000000101110111110110000222121121221112121122211111112121211212221111122122112111222221221222122111111111111111111", "positions_angstrom": [[2.502, 2.407, 10.206], [7.977, 2.748, 6.724], [0.426, 9.484, 7.306], [0.571, 3.087, 13.893], [2.584, 2.646, 5.597], [4.185, 0.449, 6.058], [9.515, 9.741, 5.12], [1.861, 5.939, 9.817], [2.039, 4.202, 7.623], [7.746, 1.691, 7.92], [0.101, 9.583, 12.127], [6.371, 1.012, 7.463], [2.538, 1.007, 9.345], [0.568, 9.525, 5.68], [5.652, 4.214, 13.114], [5.24, 4.826, 9.418], [1.992, 10.229, 16.42], [9.56, 9.828, 8.094], [6.34, 10.467, 10.259], [1.297, 8.131, 5.183], [8.499, 5.968, 10.11], [4.004, 0.43, 9.555], [8.597, 4.931, 5.483], [8.518, 8.167, 11.604], [7.654, 2.16, 9.448], [3.706, 3.021, 11.11], [0.085, 3.268, 6.095], [7.307, 6.164, 12.553], [5.423, 5.741, 10.772], [8.351, 9.051, 7.339], [9.152, 0.88, 7.924], [5.559, 10.349, 6.716], [4.482, 2.073, 12.226], [9.82, 5.896, 12.509], [2.138, 6.81, 7.358], [1.535, 0.112, 10.264], [9.677, 9.286, 9.589], [6.976, 2.32, 11.775], [3.133, 4.316, 11.892], [9.245, 4.48, 8.067], [2.243, 1.184, 7.749], [7.773, 6.522, 7.434], [8.637, 6.546, 11.665], [1.591, 10.15, 11.864], [9.147, 3.828, 6.558], [1.614, 5.299, 5.3], [5.906, 2.554, 12.952], [8.038, 7.598, 5.097], [1.598, 0.23, 5.347], [6.657, 4.666, 8.693], [1.607, 3.85, 6.105], [4.051, 5.562, 8.616], [10.165, 6.702, 6.463], [6.602, 9.758, 5.576], [7.32, 1.18, 10.696], [1.216, 6.734, 6.023], [1.783, 1.112, 15.515], [2.612, 8.961, 12.128], [5.063, 9.703, 9.53], [2.69, 1.112, 6.18], [5.826, 5.669, 12.337], [1.863, 0.946, 12.861], [9.335, 9.479, 11.152], [4.648, 8.404, 10.324], [1.707, 1.984, 14.118], [8.066, 5.465, 8.614], [4.822, 3.379, 9.978], [8.593, 0.406, 11.318], [8.619, 6.443, 6.061], [5.19, 9.317, 7.948], [2.451, 5.576, 8.371], [8.099, 9.102, 5.727], [5.392, 3.931, 22.086], [3.922, 7.432, 23.473], [2.626, 2.184, 23.848], [3.972, 9.119, 19.951], [5.069, 9.181, 23.899], [6.78, 5.628, 20.229], [0.856, 9.068, 16.381], [7.922, 3.933, 21.896], [6.994, 3.694, 18.113], [6.508, 5.681, 22.376], [1.258, 2.184, 22.373], [9.8, 4.069, 18.349], [6.819, 7.459, 18.181], [1.971, 6.099, 14.006], [1.259, 9.183, 22.371], [0.05, 2.184, 18.148], [10.32, 2.181, 23.9], [2.887, 0.444, 19.802], [5.15, 2.286, 16.589], [2.627, 9.186, 23.846], [2.626, 5.687, 23.847], [3.922, 0.431, 23.476], [8.184, 0.417, 19.746], [6.803, 2.161, 20.291], [2.816, 3.841, 19.802], [4.095, 7.326, 17.914], [1.486, 2.139, 20.157], [4.029, 2.208, 20.226], [3.472, 4.925, 13.849], [2.672, 7.433, 21.888], [1.452, 5.516, 20.083], [5.067, 5.68, 23.898], [9.526, 7.516, 18.175], [7.876, 5.684, 23.852], [3.983, 5.655, 20.017], [8.242, 3.974, 19.768], [0.142, 3.934, 22.086], [6.752, 9.273, 20.179], [0.143, 7.434, 22.086], [10.32, 9.183, 23.899], [9.173, 7.433, 23.478], [1.453, 9.295, 20.202], [6.942, 0.699, 18.054], [3.463, 3.226, 16.543], [0.661, 5.794, 16.429], [0.197, 9.149, 18.565], [3.921, 3.93, 23.476], [7.922, 0.433, 21.894], [9.268, 2.177, 19.818], [7.878, 2.185, 23.853], [7.924, 7.432, 21.894], [0.146, 5.863, 18.483], [3.347, 9.427, 16.06], [6.509, 2.183, 22.378], [1.893, 3.268, 17.834], [9.266, 9.17, 20.056], [6.424, 1.889, 14.276], [2.672, 0.433, 21.89], [5.394, 0.433, 22.086], [9.175, 0.431, 23.477], [0.143, 0.433, 22.082], [1.257, 5.684, 22.372], [2.997, 7.374, 19.791], [5.069, 2.182, 23.903], [6.51, 9.182, 22.376], [5.47, 2.162, 18.76], [5.396, 7.432, 22.085], [9.172, 3.932, 23.48], [7.878, 9.185, 23.851], [8.077, 7.489, 19.743], [2.669, 3.933, 21.892], [10.319, 5.683, 23.901], [4.618, 6.506, 13.034], [9.514, 2.357, 16.448], [1.582, 7.451, 18.351], [7.42, 2.122, 16.334], [4.28, 3.851, 18.318], [9.234, 5.791, 20.001], [4.289, 0.584, 18.354], [9.635, 0.311, 18.212], [3.85, 5.084, 15.839], [5.432, 9.196, 18.333], [0.08, 5.121, 14.473], [1.725, 0.318, 17.967], [3.203, 7.114, 11.156], [0.051, 3.711, 10.684], [3.046, 2.954, 14.438], [5.553, 5.685, 18.438], [4.787, 9.857, 13.682], [2.43, 7.263, 16.34]]}, "structure_after_r2SCAN": {"cell_angstrom": [10.5, 10.5, 29.0], "elements": "O O O O O O O O O Si O O Si Si O Si Si Si O O O O O O O Si O O O O O Si O O O O O O O O O O Si Si Si O Si O O O Si O O O Si Si O O Si Si Si O Si O Si Si O O Si O Si Si O Hf O O O O O O O Hf Hf O O O Hf Hf O Hf O O O Hf Hf O Hf O O O Hf O O O O O O Hf O O O O Hf O O Hf O Hf Hf O O O O Hf O Hf O O O O O Hf O Hf Hf O Hf Hf O Hf O Hf O O O O O Sm O O O O O Sm Sm O Sm Rb O Sm Rb Sm", "tags": "100100010010101110101101110110001101111000110010000000101110111110110000222121121221112121122211111112121211212221111122122112111222221221222122111111111111111111", "positions_angstrom": [[2.391, 2.342, 10.169], [7.977, 2.748, 6.724], [0.426, 9.484, 7.306], [0.061, 2.759, 13.422], [2.584, 2.646, 5.597], [4.185, 0.449, 6.058], [9.515, 9.741, 5.12], [1.744, 5.892, 9.752], [2.039, 4.202, 7.623], [7.746, 1.691, 7.92], [0.013, 9.459, 12.083], [6.371, 1.012, 7.463], [2.479, 0.94, 9.339], [0.568, 9.525, 5.68], [5.582, 4.108, 13.154], [5.231, 4.786, 9.423], [1.187, 10.31, 16.226], [9.56, 9.828, 8.094], [6.316, 10.477, 10.203], [1.297, 8.131, 5.183], [8.378, 5.973, 10.12], [3.933, 0.351, 9.578], [8.597, 4.931, 5.483], [8.404, 8.113, 11.604], [7.655, 2.154, 9.451], [3.592, 3.023, 11.018], [0.085, 3.268, 6.095], [7.027, 6.278, 12.609], [5.347, 5.619, 10.825], [8.351, 9.051, 7.339], [9.152, 0.88, 7.924], [5.559, 10.349, 6.716], [4.32, 2.06, 12.128], [9.468, 5.646, 12.521], [2.138, 6.81, 7.358], [1.442, 0.003, 10.165], [9.596, 9.248, 9.576], [6.859, 2.281, 11.758], [3.033, 4.339, 11.754], [9.245, 4.48, 8.067], [2.243, 1.184, 7.749], [7.773, 6.522, 7.434], [8.4, 6.488, 11.713], [1.483, 10.02, 11.751], [9.147, 3.828, 6.558], [1.614, 5.299, 5.3], [5.724, 2.473, 12.886], [8.038, 7.598, 5.097], [1.598, 0.23, 5.347], [6.657, 4.666, 8.693], [1.607, 3.85, 6.105], [4.051, 5.562, 8.616], [10.165, 6.702, 6.463], [6.602, 9.758, 5.576], [7.285, 1.166, 10.693], [1.216, 6.734, 6.023], [1.271, 1.218, 15.336], [2.522, 8.866, 12.049], [5.051, 9.678, 9.533], [2.69, 1.112, 6.18], [5.624, 5.577, 12.435], [1.773, 0.79, 12.739], [9.223, 9.408, 11.141], [4.706, 8.354, 10.303], [1.282, 1.877, 13.815], [8.066, 5.465, 8.614], [4.72, 3.329, 9.868], [8.529, 0.358, 11.324], [8.619, 6.443, 6.061], [5.19, 9.317, 7.948], [2.451, 5.576, 8.371], [8.099, 9.102, 5.727], [4.327, 3.997, 21.8], [2.858, 7.498, 23.187], [1.562, 2.251, 23.562], [2.888, 9.191, 19.595], [4.004, 9.247, 23.612], [5.784, 5.69, 19.892], [-0.001, 9.235, 15.985], [6.857, 3.999, 21.61], [6.158, 3.654, 17.863], [5.444, 5.747, 22.09], [0.193, 2.25, 22.087], [8.924, 4.149, 18.232], [5.836, 7.553, 17.81], [1.366, 5.855, 13.998], [0.195, 9.249, 22.085], [-0.78, 2.325, 17.984], [9.256, 2.247, 23.614], [1.858, 0.513, 19.545], [4.48, 2.224, 16.298], [1.563, 9.252, 23.56], [1.561, 5.753, 23.561], [2.858, 0.497, 23.19], [7.179, 0.492, 19.525], [5.833, 2.223, 20.052], [1.904, 3.88, 19.523], [3.035, 7.294, 17.609], [0.456, 2.217, 19.828], [3.048, 2.236, 20.011], [2.977, 4.911, 13.808], [1.608, 7.499, 21.602], [0.491, 5.636, 19.809], [4.002, 5.747, 23.612], [8.504, 7.644, 17.863], [6.812, 5.75, 23.566], [3.008, 5.664, 19.673], [7.29, 4.069, 19.545], [-0.923, 4.0, 21.8], [5.712, 9.294, 19.916], [-0.922, 7.5, 21.799], [9.256, 9.249, 23.612], [8.108, 7.499, 23.192], [0.349, 9.472, 19.906], [5.922, 0.64, 17.901], [2.717, 2.979, 16.314], [-0.252, 5.796, 16.297], [-0.839, 9.295, 18.222], [2.856, 3.997, 23.19], [6.858, 0.499, 21.608], [8.292, 2.213, 19.558], [6.814, 2.251, 23.567], [6.859, 7.498, 21.608], [-0.85, 6.015, 18.272], [2.558, 9.487, 15.998], [5.445, 2.249, 22.092], [1.046, 3.302, 17.546], [8.249, 9.298, 19.695], [6.092, 1.624, 14.155], [1.607, 0.499, 21.604], [4.33, 0.499, 21.8], [8.11, 0.498, 23.191], [-0.921, 0.499, 21.796], [0.193, 5.751, 22.086], [1.987, 7.368, 19.502], [4.004, 2.248, 23.617], [5.446, 9.249, 22.09], [4.558, 2.162, 18.528], [4.332, 7.498, 21.799], [8.108, 3.998, 23.194], [6.813, 9.251, 23.565], [7.008, 7.588, 19.433], [1.605, 3.999, 21.606], [9.255, 5.749, 23.615], [4.348, 6.359, 13.082], [8.957, 2.835, 16.032], [0.54, 7.626, 18.1], [6.868, 1.988, 16.266], [3.393, 3.758, 18.072], [8.229, 5.932, 19.747], [3.17, 0.803, 17.983], [8.571, 0.531, 17.715], [3.343, 4.88, 15.733], [4.334, 9.265, 17.919], [-0.757, 4.544, 14.579], [0.698, 0.394, 17.706], [3.181, 7.018, 11.066], [-0.008, 3.771, 10.683], [2.497, 2.947, 14.164], [4.596, 5.673, 17.957], [4.344, 9.915, 13.828], [1.419, 7.311, 15.992]]}, "notes_on_the_results": {"known_limit": "Where our DFT code holds a lanthanide's 4f shell in the core, it uses pslibrary's PAW files with an added f projector. That projector was set by agreement with VASP, so a repeat in VASP isn't wholly independent. "}, "run_times": ["melt and quench of 2 cells with the learned potential PET-MAD, 64 runs (162 atoms): 2,104 to 6,999 s each on 4 vCPUs (AMD EPYC, Intel Xeon).", "r²SCAN relaxation in our DFT code, 127 runs (162 atoms): 196 to 1,359 s each on 16 vCPUs (AMD EPYC, Intel Xeon).", "HSE06 single point in our DFT code, 4 runs (162 atoms): 490 to 1,117 s each on 16 vCPUs (AMD EPYC, Intel Xeon)."]}